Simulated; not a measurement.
{"formula": "Ba3Hf2O5S2", "space_group": "I4/mmm", "property": "lattice thermal conductivity", "of": {"temperature_K": 300}, "method": {"name": "the phonons' Boltzmann equation with three-phonon, four-phonon and isotope scattering, and wave-like tunnelling between branches, on forces from r²SCAN", "program": "The DFT code, phono3py 4.13 and FourPhonon 1.3, with our own scripts for the force constants", "known_error": "In our test of r²SCAN near 300 K on 44 crystals that are bonded in three dimensions, it lay typically 13% above single crystals' measured values and 50% above polycrystals', and one in ten was off by a factor of 2."}, "notes": ["The crystal is taken as perfectly ordered, and any mixing of its elements on one kind of site, as in a solid solution, would usually lower the conductivity, and greatly if their masses differ widely.", "The conductivity is a mean over directions, for the perfect lattice as it is at 0 K, whether or not that survives to this temperature.", "The force constants were fitted to the forces in 76 randomly displaced supercells, with Born charges found by perturbation theory with r²SCAN.", "The strongest bonds set the cubic forces' share, which says little of a loosely held atom.", "The carriers' medians are weighted by the heat that each mode carries, and that of the free path needn't be the product of the other two. These medians follow whichever modes still carry the heat, so more scattering can raise them.", "The carriers' speed along a direction is only its part that way, and the figures that name no direction are of the mean.", "Branches are counted from the lowest at each wavevector.", "The phonons' mesh has 726 wavevectors, and a listed mode's share of the heat is that of all its equivalent wavevectors together. The modes nearest Γ also stand for the longer waves that the mesh misses, so their shares, and those of the lowest frequencies, depend on the mesh.", "Tunnelling between branches is in the conductivity, and is left out of the shares of the heat and of the medians.", "An element's sites are numbered in the order in which the structure lists them.", "Wavevectors q are in the reciprocal axes of the conventional cell.", "The values leave out spin–orbit coupling.", "The remaining notes are on the crystal's structure and ground state.", "The gap in r²SCAN is typically 20 to 30% too narrow, by our tests.", "With spin–orbit coupling a gap in r²SCAN is usually too narrow, so it needn't be nearer the real one than the gap without."], "values": {"conductivity_W_per_m_K": 4.8, "conductivity_by_axis_W_per_m_K": {"a": 5.9, "b": 5.9, "c": 2.4}, "isotopically_pure_conductivity_W_per_m_K": 4.8, "conductivity_in_100_nm_grains_W_per_m_K": 3.4, "conductivity_by_axis_within_one_100_nm_grain_W_per_m_K": {"a": 4.5, "b": 4.5, "c": 1.2}, "frequency_below_which_heat_is_carried_in_100_nm_grains_cm-1": {"50%": 95, "90%": 276}, "percent_of_heat_by_the_lowest_three_branches_in_100_nm_grains": 37, "lattice_thermal_diffusivity_mm2_per_s": 2.4, "isochoric_heat_capacity_MJ_per_m3_K": 1.98, "heat_carriers": {"median_free_path_nm": 19, "median_speed_km_per_s": 2.3, "median_lifetime_ps": 7.7, "percent_of_heat_capacity_that_carries_half_the_heat": 1.7}, "heat_carriers_along_the_best_direction": {"median_speed_km_per_s": 2.0, "median_lifetime_ps": 7.0, "percent_of_heat_capacity_that_carries_half_the_heat": 1.7}, "heat_carriers_along_the_worst_direction": {"median_speed_km_per_s": 2.3, "median_lifetime_ps": 42, "percent_of_heat_capacity_that_carries_half_the_heat": 0.04}, "frequency_below_which_heat_is_carried_cm-1": {"50%": 64, "90%": 250}, "percent_of_heat_by_frequency_cm-1": {"0 to 50": 41, "50 to 100": 25, "100 to 150": 15, "150 to 200": 4, "200 to 250": 4, "250 to 300": 4, "300 to 350": 2, "over 350": 4}, "percent_of_heat_by_branch": {"1": 20, "2": 19, "3": 14, "4": 3, "5": 4, "6": 2, "7 to 36": 38}, "modes_that_carry_the_most_heat": [{"branch": 1, "at": "q = (1/11, 0, 0)", "equivalent_wavevectors": 4, "frequency_cm-1": 18, "speed_km_per_s": 2.7, "lifetime_ps": 100, "percent_of_heat": 3.7}, {"branch": 3, "at": "q = (1/11, 0, 1/3)", "equivalent_wavevectors": 8, "frequency_cm-1": 42, "speed_km_per_s": 5.0, "lifetime_ps": 18, "percent_of_heat": 3.7}, {"branch": 2, "at": "q = (1/11, 0, 1/3)", "equivalent_wavevectors": 8, "frequency_cm-1": 29, "speed_km_per_s": 3.3, "lifetime_ps": 41, "percent_of_heat": 3.5}, {"branch": 2, "at": "q = (0, 0, 1/3)", "equivalent_wavevectors": 2, "frequency_cm-1": 11, "speed_km_per_s": 2.3, "lifetime_ps": 410, "percent_of_heat": 2.8}, {"branch": 1, "at": "q = (0, 0, 1/3)", "equivalent_wavevectors": 2, "frequency_cm-1": 11, "speed_km_per_s": 2.3, "lifetime_ps": 410, "percent_of_heat": 2.8}, {"branch": 2, "at": "q = (1/11, 0, 0)", "equivalent_wavevectors": 4, "frequency_cm-1": 27, "speed_km_per_s": 3.5, "lifetime_ps": 45, "percent_of_heat": 2.7}, {"branch": 3, "at": "q = (1/11, 0, 0)", "equivalent_wavevectors": 4, "frequency_cm-1": 40, "speed_km_per_s": 5.4, "lifetime_ps": 19, "percent_of_heat": 2.7}, {"branch": 1, "at": "q = (1/11, 0, 1/3)", "equivalent_wavevectors": 8, "frequency_cm-1": 25, "speed_km_per_s": 3.0, "lifetime_ps": 28, "percent_of_heat": 1.9}], "heat_capacity_weighted_anharmonic_linewidth_percent_of_frequency": 2.0, "cubic_forces_at_classical_thermal_displacements_percent_of_harmonic": 14, "four_phonon_percent_of_heat_carrying_phonons_scattering": 11, "tunnelling_percent_of_conductivity": 5}, "structure": {"cell": {"a": 4.26, "c": 24.191}, "sites": [["Ba", "2a", 0, 0, 0], ["Ba", "4e", 0, 0, 0.1731], ["Hf", "4e", 0, 0, 0.4154], ["O", "2b", 0, 0, 0.5], ["O", "8g", 0, 0.5, 0.084], ["S", "4e", 0, 0, 0.3073]], "relaxed_in": "r²SCAN", "starting_structure": "a calculated one from the Alexandria database"}, "ground_state": {"method": "r²SCAN", "program": "dft", "energy_above_hull_meV_per_atom": 57, "magnetic_order": "none"}, "notes_on_the_results": {"notes": ["The conductivity would be 13% higher without four-phonon scattering, and 2% lower in the relaxation-time approximation.", "Our own correction for the longest sound waves, which phono3py's mesh samples poorly, gives 10% of the conductivity.", "The grains' walls are taken to scatter every phonon. The conductivity in grains includes 0.25 W/(m K) of tunnelling, which was calculated again with the walls' scattering added to the modes' widths. The values by axis within one grain include tunnelling.", "Tunnelling isn't calculated again for the mean values without four-phonon scattering and with one isotope of each element, but is held at 0.24 W/(m K).", "By the fitted force constants, the lowest optical mode at Γ is 58 cm⁻¹, moving the atoms mostly perpendicular to c, with 50% of its kinetic energy on Ba (50% on Ba2) and 39% on Hf; and the lowest mode of the waves that double the cell, at the zone-boundary point q = (0, 0, 1), is 24 cm⁻¹, moving the atoms mostly perpendicular to c, with 45% of its kinetic energy on Hf and 42% on Ba (22% on Ba2 and 20% on Ba1). Under 40 cm⁻¹ the fit can be off by tens of cm⁻¹, and can hide a weak instability. A mode can be low because its atoms are heavy, so these shares needn't show which atom is held most loosely.", "A separate calculation of its harmonic spectrum, by frozen waves, found no imaginary mode at its own wavevectors."]}, "run_times": {"this_property": ["Drawing of randomly displaced supercells: 1 s on 4 vCPUs (AMD EPYC).", "r²SCAN single point, 22 runs: from 7 s (36 atoms, 12 k-points) to 16 s (60 atoms, 2×2×2 k-mesh) on 16 vCPUs (AMD EPYC), summing to 3.9 min.", "r²SCAN single point, 58 runs: from 11 s (36 atoms, 4 k-points) to 27 s (48 atoms, 6 k-points) on 4 vCPUs (AMD EPYC), summing to 19 min.", "r²SCAN DFPT permittivity and Born charges with their ground state (12 atoms, 49 k-points, further k-points of its own for the field's response): 13 s on 16 vCPUs (AMD EPYC).", "phono3py and FourPhonon, phonon Boltzmann transport with three-phonon scattering and randomly sampled four-phonon processes, after a fit of force constants to given forces (12 atoms, 726 three-phonon q-points): 4.2 min on 16 vCPUs (AMD EPYC).", "Together these used 3.5 vCPU-hours."]}}